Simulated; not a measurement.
{"formula": "CaTiSiO5", "space_group": "C2/c", "property": "relaxed structure and ground state", "method": {"name": "LDA", "program": "dft", "in_general": "The crystal is relaxed with density functional theory in a plane-wave PAW code, using LDA, the local density approximation, with spin. DFT starts from a learned potential's guess (PET-MAD or PET-OMat) where that lies near the starting structure, and from the starting structure too where the guess goes far. A few collinear magnetic orders are tried wherever a moment survives, and the relaxation keeps the starting symmetry unless such an order lowers it. All this is at 0 K, for perfectly ordered crystals, without zero-point energy, spin–orbit coupling, a Hubbard U or long-range dispersion forces.", "caveats": ["Its PAW files were made for PBE, and in tests two programs' LDA formation energies typically differed by 0.01 eV per atom, and by 0.02 in oxides."]}, "values": {"volume_Å3_per_atom": 11.08, "density_g_per_cm3": 3.67, "formation_energy_eV_per_atom": -3.414, "band_gap_eV": 3.14, "least_direct_gap_eV": 3.24, "magnetic_order": "none"}, "structure": {"cell": {"a": 6.478, "b": 8.597, "c": 6.956, "beta": 113.71}, "sites": [["Ca", "4e", 0, 0.3298, 0.25], ["Ti", "4a", 0, 0, 0], ["Si", "4e", 0, 0.681, 0.25], ["O", "4e", 0, 0.0717, 0.25], ["O", "8f", 0.1039, 0.2121, 0.6166], ["O", "8f", 0.1852, 0.4363, 0.9131]], "relaxed_in": "LDA", "starting_structure": "a calculated one from the Materials Project", "before_relaxation": {"space_group": "C2/c", "cell": {"a": 6.637, "b": 8.791, "c": 7.118, "beta": 113.81}, "sites": [["Ca", "4e", 0, 0.3293, 0.25], ["Ti", "4a", 0, 0, 0], ["Si", "4e", 0, 0.6809, 0.25], ["O", "4e", 0, 0.0692, 0.25], ["O", "8f", 0.1004, 0.2129, 0.6161], ["O", "8f", 0.1856, 0.4358, 0.9088]]}}, "measured": ["Measured at 298 K, in space group P2_1/c: a = 6.562 Å, b = 8.714 Å, c = 7.068 Å and β = 113.82° (Taylor and Brown, American Mineralogist 61, 435, 1976; COD 9000509). The relaxed volume is 4.1% smaller. The relaxed crystal is more symmetric than the measured one: its cell's shape differs by strains of up to 0.2%, and its atoms are displaced by up to 0.10 Å. The measured crystal has twice as many atoms in its primitive cell."], "notes_on_the_results": {"notes": ["Relaxed CaTiSiO₅: space group C2/c, 16 atoms in the primitive cell, 11.08 Å³ per atom, 3.67 g/cm³", "Neighbours: Ca has 9 O (7 at 2.22 to 2.57 and 2 at 3.17 Å) and 1 Si at 3.02 Å [2 more O at 3.54 Å]. Ti has 6 O (2 at 1.84, 2 at 1.96 and 2 at 2.00 Å) [TiO₆ octahedron]. Si has 4 O at 1.63 Å [SiO₄ tetrahedron, angles 103 to 113°]. O1 has 2 Ti at 1.84 Å (141° apart) and 1 Ca at 2.22 Å. O2 has 1 Si at 1.63 Å, 1 Ti at 2.00 Å (Si–O–Ti 127°) and 2 Ca at 2.38 and 2.57 Å. O3 has 1 Si at 1.63 Å, 1 Ti at 1.96 Å (Si–O–Ti 141°) and 2 Ca at 2.38 and 3.17 Å. The shortest Ti–Si distance is 3.25 Å, Ca–Ti 3.33 Å, Ti–Ti 3.48 Å, Si–Si 3.86 Å and Ca–Ca 3.93 Å.", "Formation energy: −3.414 eV per atom, from fcc Ca (space group Fm-3m), ω-Ti (space group P6/mmm; LDA puts this form 24 meV per atom lower than hcp Ti), Si (space group Fd-3m) and O₂ molecules.", "Magnetism: no moments survive from a start with parallel spins.", "Band gap (LDA): 3.14 eV, indirect, from a point near k = (0.37, 0.01, −0.22) to Γ. The least direct gap is 3.24 eV, at a point near k = (0, 0.25, 0). Here k is in the reciprocal axes of the conventional cell."]}, "run_times": {"this_calculation": ["The learned potential PET-MAD, first guess at the structure, which DFT may not use (16 atoms): 13 s on 4 vCPUs (AMD EPYC).", "LDA single point, 2 runs (16 atoms): 37 s (63 k-points, spin-polarised) and 41 s (245 k-points) on 4 vCPUs (Intel Xeon).", "LDA relaxation (16 atoms, 63 k-points, 6 steps): 51 s on 4 vCPUs (Intel Xeon).", "LDA single point with band energies, 3 runs (16 atoms, 48 k-points): from 17 s (bands at 17 k-points) to 46 s (bands at 115 k-points) on 4 vCPUs (Intel Xeon), summing to 81 s.", "Together these used 15 vCPU-minutes."]}}